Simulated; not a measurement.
{"title": "Dissociative adsorption, on bare Ge(100), with buckled dimers (p(2×2)): Ti(NMe₂)₄ dissociates at its bond to NMe₂", "sort": "dissociative adsorption", "process": "Steps of this sort occur in chemical vapour and atomic layer deposition. These molecules and this surface are one of many combinations that were calculated for comparison, and need not be a working process.", "equation": "Ti(NMe₂)₄ → Ti(NMe₂)₃* + NMe₂*", "notation": "A star marks what is bound to the surface. NMe₂ is dimethylamido.", "surface": "bare Ge(100), with buckled dimers (p(2×2))", "molecules": ["Ti(NMe₂)₄, tetrakis(dimethylamido)titanium (TDMAT)"], "series": [{"series": "on several surfaces: Ti(NMe₂)₄ dissociates at its bond to NMe₂", "what_changes": "the surface", "here": "bare Ge(100), with buckled dimers (p(2×2))"}, {"series": "on bare Ge(100), with buckled dimers (p(2×2)): M(NMe₂)₄ dissociates at its bond to NMe₂", "what_changes": "the central atom M", "here": "Ti"}, {"series": "on bare Ge(100), with buckled dimers (p(2×2)): TiL₄ dissociates at its bond to L", "what_changes": "the ligand L", "here": "NMe₂"}, {"series": "on bare Ge(100), with buckled dimers (p(2×2)): Ti(NMe₂)₄ loses one NMe₂ after another, the first as it arrives from the gas", "what_changes": "the number of ligands already lost", "here": 0}], "method": {"slab": "The slab was cut from the bulk crystal, with 7 atomic layers and an H-capped back. The lowest 2 layers and their H are held. The cell has r²SCAN+rVV10's own lattice constants. The p(2×2) buckling stands in for the real face's closely related c(4×2). For this record DFT relaxed all but the 32 held atoms of the slab's 72 (Ge₅₆H₁₆), in a periodic cell of 11.31 by 11.31 Å at 90° (1.28 nm²) that is 27.5 Å high.", "dft": "Plane-wave PAW DFT in our DFT code, with a cutoff of 510 eV (around which the plane waves fade out), a 2×2 mesh of k-points shifted from Γ by 0.5 and 0.5 of a step, Gaussian smearing of 0.01 eV and a dipole correction. Each gas is one molecule in a box, at the same cutoff. Structures were converged on r²SCAN+rVV10's own forces, to 0.03 eV/Å unless a doubt says otherwise, by our optimiser, in which a learned potential only chooses the next point. Each energy is then a single point with a search for lower electronic states, magnetic ones included. The values in HSE06-D3(BJ), rev-vdW-DF2 and RPBE are such single points on r²SCAN+rVV10's structures, and not those methods' own minima or saddles. RPBE has no dispersion term, so can put a state that dispersion binds, as it does a large adsorbed molecule, far too high.", "search": "Paths were searched with the potential PET-MAD (PET-MAD-S 1.6, learned from r²SCAN without spin), with D3(BJ) added. From 8 choices of reacting atoms it relaxed 216 poses with the bonds half made, tried to climb from 39 of them to saddles, and drove the bonds from 20 other starts, and found 12 paths, repeats included. The choices were of these sorts: with the molecule's Ti brought to a Ge atom bonded to three Ge, and its N to a Ge atom bonded to three Ge, across the bond between those; with the molecule's Ti brought to a Ge atom bonded to three Ge, and its N to a Ge atom bonded to three Ge. A second learned potential made 165 further searches for saddles and relaxed 200 poses of the adsorbed gas. 5 of the lowest paths were then tried in DFT. The record gives one that runs downhill from the gas if there is one, and otherwise the lowest, preferring those without side reactions. Each saddle has a negative curvature in DFT, and was followed down on both sides. A lower path, or another reaction altogether, may exist. Any barrier between the gas and the path's start wasn't searched for in DFT.", "zero_point_terms": "They are harmonic, from the vibrations of 19 atoms at and around the reacting bonds, with all the others held. Each is for r²SCAN+rVV10's own states, and needn't suit a method whose value is between others. None is given for a value whose free molecule isn't wholly among those atoms.", "warnings": "The optimiser's points go through the program's interface for dynamics, which can warn of a trajectory's energy whenever the search jumps to an unrelated structure. A real change of electronic state at a given structure shows against its single point, and is then listed as a doubt."}, "known_errors": ["This sort of step missed our check against measurements. Against 2 measured activation energies of water's and methanol's sticking on Si(001), with zero-point terms added, r²SCAN+rVV10 was off by 0.45 eV on average (123% of their mean size), and too low in each. On the same structures the error was 0.27 eV (74%) in HSE06-D3(BJ), 0.33 eV (92%) in rev-vdW-DF2, 0.15 eV (40%) in RPBE. An apparent activation energy of sticking is only a rough measure of the saddle's energy from the gas. No precursor was checked.", "In 97 random steps of this kind, searched with one potential, a second search with twice the tries found a path more than 0.1 eV lower, or one with no barrier, in 16, where barriers averaged 0.9 eV. Three slower ones hadn't ended, and neither search can find a mechanism that wasn't among its routes.", "On our structures, mostly of non-metals, VASP's single points repeated 133 of r²SCAN+rVV10's barriers to 0.008 eV on average (1% of their mean size), and 159 reaction energies to 0.012 eV (1%). A finer k-mesh moved such values by under 0.01 eV on average (under 1%), and by 0.17 eV at most.", "Energies are electronic ones, extrapolated to no smearing, with no zero-point, thermal or entropy terms and no spin–orbit coupling. They hold for this slab and coverage, and the slab's size wasn't varied for this case."], "reacting_bonds": {"site_and_mechanism": "with the molecule's Ti brought to a Ge atom bonded to three Ge, and its N to a Ge atom bonded to three Ge, across the bond between those", "bonds_to_form": ["Ti73–Ge50", "N75–Ge53"], "bonds_to_break": ["Ti73–N75"], "bonds_free_to_break_or_stay": ["Ge50–Ge53"]}, "outcome": "One saddle was found on the path.", "values": [{"quantity": "barrier", "definition": "The energy of the saddle less that of the path's start.", "eV": {"r²SCAN+rVV10": 0.25, "HSE06-D3(BJ)": 0.21, "rev-vdW-DF2": 0.27, "RPBE": 0.34}, "agreement": "The slab's 3 methods with dispersion span 0.06 eV, or 24% of r²SCAN+rVV10's value.", "zero_point_term_to_add_eV": {"r²SCAN+rVV10": -0.02}}, {"quantity": "saddle's energy from the gas", "definition": "The energy of the saddle less that of the reactants apart. It's negative where the saddle lies below the gas's level.", "eV": {"r²SCAN+rVV10": -2.01, "HSE06-D3(BJ)": -2.03, "rev-vdW-DF2": -1.35, "RPBE": 0.88}, "agreement": "The slab's 3 methods with dispersion agree on the sign, and span 0.68 eV, or 34% of r²SCAN+rVV10's value. RPBE, without dispersion, has the opposite sign to r²SCAN+rVV10."}, {"quantity": "reverse barrier", "definition": "The energy of the saddle less that of the path's end.", "eV": {"r²SCAN+rVV10": 0.45, "HSE06-D3(BJ)": 0.57, "rev-vdW-DF2": 0.4, "RPBE": 0.37}, "agreement": "The slab's 3 methods with dispersion span 0.17 eV, or 38% of r²SCAN+rVV10's value.", "zero_point_term_to_add_eV": {"r²SCAN+rVV10": 0.01}}, {"quantity": "largest rise", "definition": "Each method's own largest rise from one state to a later one, between the reactants and the products, among the states that it calculated. In r²SCAN+rVV10 it's from the path's start to the saddle.", "eV": {"r²SCAN+rVV10": 0.25, "HSE06-D3(BJ)": 0.21, "rev-vdW-DF2": 0.27, "RPBE": 0.88}, "agreement": "The slab's 3 methods with dispersion span 0.06 eV, or 24% of r²SCAN+rVV10's value.", "zero_point_term_to_add_eV": {"r²SCAN+rVV10": -0.02}}, {"quantity": "adsorption energy", "definition": "The energy of the path's start less that of the reactants apart. It's negative where the gas binds. In that state Ge53–N75 formed already, though none of the step's bonds has parted. Places near the reacting sites were searched, and DFT also began from the lowest pose of a separate search over the whole face.", "eV": {"r²SCAN+rVV10": -2.26, "HSE06-D3(BJ)": -2.24, "rev-vdW-DF2": -1.63, "RPBE": 0.54}, "agreement": "The slab's 3 methods with dispersion agree on the sign, and span 0.63 eV, or 28% of r²SCAN+rVV10's value. RPBE, without dispersion, has the opposite sign to r²SCAN+rVV10."}, {"quantity": "reaction energy", "definition": "The energy of the path's end less that of the reactants apart. It's negative where the step releases energy. The product is the minimum in which this path ends, and may not be the lowest.", "eV": {"r²SCAN+rVV10": -2.46, "HSE06-D3(BJ)": -2.6, "rev-vdW-DF2": -1.76, "RPBE": 0.51}, "agreement": "The slab's 3 methods with dispersion agree on the sign, and span 0.84 eV, or 34% of r²SCAN+rVV10's value. RPBE, without dispersion, has the opposite sign to r²SCAN+rVV10."}], "notes": ["A separate search over sites and conformers found no product of this equation alone that lies more than 0.05 eV below this path's.", "The first path began above the adsorbed complex, and had its top at -1.49 eV from the reactants apart in r²SCAN+rVV10. So the potential also drove the step's bonds from that complex, and DFT tried the lowest of those paths. This record gives the second path. The first's last energy is -1.94 eV.", "No rate is given, since the barrier or the vibrations that were calculated don't support one."], "states": {"about": "All of these are r²SCAN+rVV10's, unless a key names another method. An atom's number is its place in the cell, and a bonded neighbour is any atom within about 1.3 times the sum of the covalent radii, which at a saddle can be a mere contact. Energies count from the surface before the step, with any arriving gas far away. An imaginary wavenumber is from DFT's curvature along a direction that the optimiser's model gave, so its size is a lower limit. Bader's charges are left out where their basins were doubtful, and on a slab with covalent bonds between like atoms, where their signs can mislead. Löwdin's are on another scale, and are too positive by the electrons that their orbitals miss, as their mean shows. A slab's gap and edges are those of the whole thin slab at its k-points, surface states and underside included, so they aren't the material's own. Those points omit Γ, so they can overstate even the slab's gap, and serve only to compare states. Where a molecule has no bound empty level, its LUMO is a state of its box. The dipole is the whole cell's, and is positive where its positive end is on top.", "in_order": [{"state": "the surface before the step", "is": "a minimum", "lengths_Å": {"Ge50–Ge53": 2.53}, "bonded_neighbours_Å": {"Ge50": "Ge47 2.53, Ge42 2.53, Ge53 2.53", "Ge53": "Ge46 2.44, Ge45 2.44, Ge50 2.53"}, "loewdin_charges_e": {"Ge50": -0.09, "Ge53": 0.2, "mean of all atoms": 0.03}, "gap_eV": {"r²SCAN+rVV10": 0.42, "HSE06-D3(BJ)": 0.76}, "band_edges_from_the_vacuum_eV": {"r²SCAN+rVV10": {"highest_filled": -5.0, "lowest_empty": -4.58}, "HSE06-D3(BJ)": {"highest_filled": -5.1, "lowest_empty": -4.34}}, "dipole_e_Å": -0.15}, {"state": "the arriving gas", "is": "a molecule of TiC₈H₂₄N₄", "lengths_Å": {"Ti73–N75": 1.91}, "bonded_neighbours_Å": {"Ti73": "N84 1.91, N102 1.91, N93 1.91, N75 1.91", "N75": "C76 1.44, C74 1.45, Ti73 1.91"}, "loewdin_charges_e": {"Ti73": 1.26, "N75": -0.43, "mean of all atoms": 0.04}, "homo_lumo_gap_eV": {"r²SCAN+rVV10": 3.47, "HSE06-D3(BJ)": 4.55}}, {"state": "the path's start", "is": "a minimum", "energy_eV": -2.26, "lengths_Å": {"Ti73–Ge50": 2.82, "N75–Ge53": 2.01, "Ti73–N75": 2.25, "Ge50–Ge53": 2.49}, "bonded_neighbours_Å": {"Ge50": "Ge42 2.45, Ge47 2.46, Ge53 2.49, Ti73 2.82", "Ge53": "N75 2.01, Ge45 2.45, Ge50 2.49, Ge46 2.50", "Ti73": "N84 1.90, N102 1.92, N93 2.21, N75 2.25, Ge50 2.82", "N75": "C76 1.47, C74 1.48, Ge53 2.01, Ti73 2.25"}, "loewdin_charges_e": {"Ge50": -0.31, "Ge53": 0.26, "Ti73": 1.25, "N75": -0.37, "mean of all atoms": 0.03}, "gap_eV": {"r²SCAN+rVV10": 0.57, "HSE06-D3(BJ)": 0.92}, "dipole_e_Å": 0.91, "other_bonds_since_the_reactants": "Ge49–N93 formed"}, {"state": "the saddle", "is": "a saddle", "energy_eV": -2.01, "lengths_Å": {"Ti73–Ge50": 2.65, "N75–Ge53": 1.94, "Ti73–N75": 2.81, "Ge50–Ge53": 2.47}, "angles_deg": {"N75–Ti73–Ge50": 70, "Ge53–Ge50–Ti73": 90, "Ti73–N75–Ge53": 98, "Ge50–Ge53–N75": 90}, "imaginary_wavenumber_per_cm": 57, "bonded_neighbours_Å": {"Ge50": "Ge47 2.44, Ge42 2.46, Ge53 2.47, Ti73 2.65", "Ge53": "N75 1.94, Ge45 2.45, Ge50 2.47, Ge46 2.49", "Ti73": "N102 1.90, N84 1.92, N93 2.19, Ge50 2.65", "N75": "C74 1.47, C76 1.47, Ge53 1.94"}, "loewdin_charges_e": {"Ge50": -0.26, "Ge53": 0.3, "Ti73": 1.21, "N75": -0.4, "mean of all atoms": 0.03}, "gap_eV": {"r²SCAN+rVV10": 0.59, "HSE06-D3(BJ)": 0.94}, "dipole_e_Å": 0.82, "other_bonds_since_the_reactants": "Ge49–N93 formed"}, {"state": "the path's end", "is": "a minimum", "energy_eV": -2.46, "lengths_Å": {"Ti73–Ge50": 2.59, "N75–Ge53": 1.88, "Ti73–N75": 4.31, "Ge50–Ge53": 2.51}, "bonded_neighbours_Å": {"Ge50": "Ge47 2.48, Ge53 2.51, Ge42 2.51, Ti73 2.59", "Ge53": "N75 1.88, Ge45 2.46, Ge46 2.48, Ge50 2.51", "Ti73": "N84 1.87, N102 1.88, N93 2.15, Ge50 2.59, Ge42 3.16", "N75": "C76 1.45, C74 1.45, Ge53 1.88"}, "loewdin_charges_e": {"Ge50": -0.26, "Ge53": 0.36, "Ti73": 1.18, "N75": -0.4, "mean of all atoms": 0.03}, "gap_eV": {"r²SCAN+rVV10": 0.55, "HSE06-D3(BJ)": 0.93}, "dipole_e_Å": 0.81, "other_bonds_since_the_reactants": "Ge42–Ti73 and Ge49–N93 formed"}]}, "structures": {"about": "Positions in Å of the reacting groups and the atoms that hold them, with the vacuum along +z. The slab is periodic in its plane, so two bonded atoms may be printed a cell apart. The minima and saddles are r²SCAN+rVV10's.", "the path's start": "Ge42 7.19 6.99 13.83; Ge45 9.74 4.23 13.96; Ge46 12.71 7.21 14.14; Ge47 9.87 9.79 14.04; Ge49 6.41 5.06 15.12; Ge50 8.84 7.97 15.34; Ge53 10.61 6.23 15.08; Ti73 8.36 6.38 17.62; C74 11.27 6.99 17.74; N75 10.49 5.94 17.06; C76 11.05 4.63 17.46; H77 11.09 6.96 18.82; H78 12.35 6.85 17.57; H79 11.01 7.97 17.36; H80 12.08 4.53 17.09; H81 10.45 3.82 17.06; H82 11.07 4.55 18.55; C83 8.58 9.33 18.41; N84 8.05 7.99 18.59; C85 7.06 8.01 19.65; H86 7.82 10.00 17.99; H87 9.43 9.33 17.74; H88 8.90 9.74 19.38; H89 6.25 8.71 19.41; H90 6.62 7.02 19.81; H91 7.50 8.35 20.60; C92 5.45 7.07 16.91; N93 6.30 5.86 16.99; C94 5.62 4.88 17.85; H95 5.21 7.43 17.91; H96 4.50 6.83 16.41; H97 5.95 7.86 16.36; H98 5.60 5.22 18.89; H99 4.58 4.74 17.52; H100 6.12 3.91 17.80; C101 8.44 3.93 19.28; N102 8.60 5.38 19.25; C103 9.10 5.84 20.52; H104 9.36 3.44 19.62; H105 8.20 3.53 18.29; H106 7.63 3.64 19.97; H107 8.40 5.60 21.34; H108 9.28 6.91 20.51; H109 10.05 5.34 20.76", "the saddle": "Ge42 7.19 7.00 13.90; Ge45 9.73 4.23 13.99; Ge46 12.72 7.21 14.13; Ge47 9.92 9.83 13.99; Ge49 6.38 5.01 15.14; Ge50 8.97 7.99 15.28; Ge53 10.67 6.20 15.11; Ti73 7.91 6.80 17.40; C74 11.23 6.95 17.77; N75 10.54 5.89 17.02; C76 11.14 4.61 17.40; H77 11.08 6.81 18.84; H78 12.31 6.95 17.57; H79 10.84 7.93 17.49; H80 12.20 4.56 17.10; H81 10.61 3.78 16.92; H82 11.10 4.47 18.48; C83 7.03 9.78 17.31; N84 7.12 8.46 17.92; C85 6.28 8.48 19.12; H86 6.00 9.98 16.99; H87 7.68 9.86 16.44; H88 7.31 10.56 18.03; H89 5.27 8.85 18.87; H90 6.19 7.49 19.57; H91 6.69 9.17 19.87; C92 4.88 6.75 16.78; N93 6.01 5.81 16.95; C94 5.59 4.76 17.90; H95 4.58 7.17 17.74; H96 4.02 6.22 16.35; H97 5.16 7.56 16.11; H98 5.47 5.18 18.90; H99 4.63 4.33 17.58; H100 6.33 3.96 17.93; C101 8.50 4.89 19.42; N102 8.38 6.31 19.17; C103 8.77 7.10 20.31; H104 9.47 4.64 19.86; H105 8.41 4.31 18.50; H106 7.72 4.54 20.12; H107 8.08 6.96 21.15; H108 8.80 8.16 20.06; H109 9.77 6.81 20.67", "the path's end": "Ge42 7.21 7.01 13.97; Ge45 9.75 4.24 14.05; Ge46 12.73 7.23 14.08; Ge47 9.90 9.79 14.03; Ge49 6.32 4.99 15.14; Ge50 9.05 7.92 15.41; Ge53 10.80 6.13 15.20; Ti73 7.19 7.35 17.12; C74 11.66 6.68 17.83; N75 11.14 5.63 16.97; C76 11.89 4.41 17.13; H77 11.62 6.36 18.88; H78 12.71 6.95 17.61; H79 11.06 7.59 17.72; H80 12.96 4.52 16.87; H81 11.48 3.62 16.49; H82 11.85 4.06 18.17; C83 6.75 10.34 17.11; N84 6.43 9.00 17.55; C85 5.44 8.99 18.62; H86 5.82 10.88 16.85; H87 7.39 10.33 16.24; H88 7.24 10.92 17.91; H89 4.46 9.30 18.24; H90 5.34 7.98 19.04; H91 5.74 9.66 19.43; C92 4.43 6.52 16.61; N93 5.71 5.82 16.87; C94 5.49 4.82 17.93; H95 4.06 7.01 17.51; H96 3.67 5.81 16.27; H97 4.56 7.27 15.83; H98 5.28 5.32 18.88; H99 4.64 4.18 17.68; H100 6.37 4.19 18.04; C101 8.56 5.53 18.86; N102 8.05 6.89 18.72; C103 8.31 7.69 19.89; H104 9.62 5.54 19.12; H105 8.47 4.97 17.93; H106 8.00 4.99 19.64; H107 7.83 7.27 20.78; H108 7.96 8.71 19.75; H109 9.39 7.73 20.09"}, "run_times": ["search for the step's paths with the learned potential PET-MAD and D3(BJ) (109 atoms): 6,631 s on 16 vCPUs (AMD EPYC).", "first guesses at the step's saddles with the learned potential PET-MAD and D3(BJ) (109 atoms): 616 s on 16 vCPUs (AMD EPYC).", "searches for saddles and their ends with a learned potential, and not DFT, 3 runs (109 atoms): 19 to 475 s each on one shared H100.", "turning groups about their bonds, with no energies: 3 s on 4 vCPUs (Intel Xeon).", "relaxations with a learned potential, and not DFT, 2 runs (109 atoms): 31 to 64 s each on one shared H100.", "checks of the proposed structures with the learned potential PET-MAD and D3(BJ), 2 runs (109 atoms): 40 to 225 s each on 8 vCPUs (AMD EPYC, Intel Xeon).", "r²SCAN+rVV10 relaxation in our DFT code, with the learned potential PET-MAD choosing the steps, 10 runs (72 to 109 atoms): 51 to 372 s each on 16 vCPUs (AMD EPYC, AMD EPYC 9755, Intel Xeon).", "r²SCAN+rVV10 single point in our DFT code, with a search for lower electronic states, 16 runs (72 to 109 atoms): 140 to 1,084 s each on 16 vCPUs (AMD EPYC, AMD EPYC 9755, Intel Xeon).", "r²SCAN+rVV10 relaxation of a molecule in our DFT code, with the learned potential PET-MAD choosing the steps (37 atoms): 38 s on 16 vCPUs (AMD EPYC).", "r²SCAN+rVV10 single point of a molecule in our DFT code, with a search for lower electronic states (37 atoms): 40 s on 16 vCPUs (AMD EPYC).", "r²SCAN+rVV10 search for saddles and their ends in our DFT code, with the learned potential PET-MAD choosing the steps, 2 runs (109 atoms): 1,226 to 5,687 s each on 16 vCPUs (AMD EPYC 9755, Intel Xeon).", "search for the lowest product with the learned potential PET-MAD and D3(BJ) (109 atoms): 777 s on 16 vCPUs (AMD EPYC).", "rev-vdW-DF2 single point in our DFT code, with a search for lower electronic states, 2 runs (72 to 109 atoms): 82 to 286 s each on 16 vCPUs (AMD EPYC, Intel Xeon).", "RPBE single point in our DFT code, with a search for lower electronic states, 2 runs (72 to 109 atoms): 85 to 371 s each on 16 vCPUs (AMD EPYC, Intel Xeon).", "HSE06-D3(BJ) single point in our DFT code, with a search for lower electronic states (109 atoms): 28 s on one H100.", "rev-vdW-DF2 single point of a molecule in our DFT code, with a search for lower electronic states (37 atoms): 34 s on 16 vCPUs (AMD EPYC).", "RPBE single point of a molecule in our DFT code, with a search for lower electronic states (37 atoms): 15 s on 16 vCPUs (AMD EPYC).", "HSE06-D3(BJ) single point of a molecule in our DFT code, with a search for lower electronic states (37 atoms): 10 s on one H200.", "HSE06-D3(BJ) single point in our DFT code, with a search for lower electronic states (72 atoms): 24 s on one H200.", "rev-vdW-DF2 single points on 4 structures in our DFT code, with a search for lower electronic states (109 atoms): 1,248 s on 16 vCPUs (AMD EPYC 9755).", "RPBE single points on 4 structures in our DFT code, with a search for lower electronic states (109 atoms): 827 s on 16 vCPUs (AMD EPYC 9755).", "HSE06-D3(BJ) single points on 4 structures in our DFT code, with a search for lower electronic states (109 atoms): 97 s on one H100.", "r²SCAN+rVV10 force constants by finite differences in our DFT code, 9 runs (37 to 109 atoms): 338 to 4,588 s each on 16 vCPUs (AMD EPYC, AMD EPYC 9755, Intel Xeon).", "search for paths from the adsorbed complex with the learned potential PET-MAD and D3(BJ) (109 atoms): 4,503 s on 8 vCPUs (AMD EPYC 9755).", "r²SCAN+rVV10 search for a saddle in our DFT code, with the learned potential PET-MAD choosing the steps, 2 runs (109 atoms): 422 to 525 s each on 16 vCPUs (AMD EPYC 9755).", "rev-vdW-DF2 single points on 3 structures in our DFT code, with a search for lower electronic states (109 atoms): 962 s on 16 vCPUs (AMD EPYC 9755).", "RPBE single points on 3 structures in our DFT code, with a search for lower electronic states (109 atoms): 775 s on 16 vCPUs (AMD EPYC 9755).", "HSE06-D3(BJ) single points on 3 structures in our DFT code, with a search for lower electronic states (109 atoms): 75 s on one H100."]}